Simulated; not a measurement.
{"formula": "CuInS2", "space_group": "P-4m2", "property": "elastic stiffness", "method": {"name": "r²SCAN, from the stresses under strains of about 1% with the atoms relaxed, at 0 K", "program": "dft", "known_error": "In our tests of r²SCAN on semiconductors and insulators without moments, the bulk modulus was typically 6% from the measured one (167 crystals), and the shear modulus 4%, mostly too high (57)."}, "notes": ["The constants are the independent ones, in Voigt's notation, with x along a and y in the plane of a and b.", "The first three moduli are a polycrystal's, as Hill's means of Reuss's and Voigt's bounds, and they give the sound speeds and the Debye temperature. The hydrostatic bulk modulus is a single crystal's, in the limit of zero pressure. The minimum conductivity is Cahill's estimate of what vibrations alone would carry in the same solid fully disordered, at high temperature, and isn't the crystal's.", "An elastically stable crystal can still have unstable vibrations.", "The remaining notes are on the crystal's structure and ground state.", "r²SCAN puts Cu's and Ag's filled d levels too high, so such a compound's gap is typically 0.6 to 1.1 eV too narrow, and can close."], "values": {"bulk_modulus_GPa": 74.2, "shear_modulus_GPa": 27.1, "young_modulus_GPa": 72.5, "poisson_ratio": 0.34, "elastically_stable": true, "elastic_constants_GPa": {"C11": 124, "C12": 38.3, "C13": 62.4, "C33": 94.5, "C44": 36.7, "C66": 15.2}, "density_g_per_cm3": 4.74, "hydrostatic_bulk_modulus_GPa": 74.2, "bulk_modulus_bounds_GPa": [74.2, 74.2], "shear_modulus_bounds_GPa": [24.6, 29.7], "universal_anisotropy_index": 1.0, "bulk_over_shear_modulus": 2.74, "young_moduli_along_x_y_z_GPa": [82.5, 82.5, 46.5], "linear_compressibilities_along_x_y_z_per_TPa": [4.26, 4.26, 4.95], "longitudinal_sound_speed_km_per_s": 4.82, "transverse_sound_speed_km_per_s": 2.39, "mean_sound_speed_km_per_s": 2.68, "debye_temperature_K": 289, "minimum_lattice_thermal_conductivity_W_per_m_K": 0.7}, "measured": ["Measured on CuInS2 (I-42d): Debye temperature 273 K (T -> 0 K).", "Measured on CuInS2 (I-42d): Debye temperature 273 K (calorimetric, low-temperature heat capacity).", "Measured on CuInS2 (I-42d): bulk modulus 75 GPa.", "Measured on CuInS2 (chalcopyrite, I-42d): bulk modulus 71.1 GPa.", "Measured on CuInS2 (roquesite, I-42d): density 4.74 g/cm³ (X-ray density).", "Measured on CuInS2 (chalcopyrite, I-42d): density 4.75 g/cm³."], "structure": {"cell": {"a": 3.932, "c": 5.489}, "sites": [["Cu", "1a", 0, 0, 0], ["In", "1c", 0.5, 0.5, 0.5], ["S", "2g", 0, 0.5, 0.222]], "relaxed_in": "r²SCAN", "starting_structure": "a calculated one from the Open Quantum Materials Database"}, "ground_state": {"method": "r²SCAN", "program": "dft", "energy_above_hull_meV_per_atom": 0, "magnetic_order": "none"}, "run_times": {"this_property": ["r²SCAN relaxation in a fixed cell for the elastic constants, 4 runs (4 atoms, 5,054 k-points): from 86 s (3 steps) to 3.9 min (5 steps) on 16 vCPUs, summing to 11 min."]}}